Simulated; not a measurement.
{"formula": "ThSe2", "space_group": "Pnma", "property": "Seebeck coefficient against doping and temperature", "of": {"carriers": "electrons"}, "method": {"name": "Boltzmann equation at a constant relaxation time, on r²SCAN's bands with spin–orbit coupling and without rVV10", "program": "The DFT code and BoltzTraP2 26.3.1", "known_error": "In our tests on 18 doped crystals with gaps under 1 eV in r²SCAN, it missed 76 measured coefficients by 24 μV/K in the median, and nine in ten by under 100. Our checks add no k-points between the lines that a note describes, so a value can occasionally be off by several times what they show, above all where many bands cross near an edge, as in a supercell."}, "notes": ["Each mass is that of one parabolic band with as many electrons and the same conductivity or Seebeck coefficient. Those are of the electrons alone, and count the undoped crystal's own among them.", "The values without an axis are for grains of all orientations side by side.", "While one sign of carrier conducts, the coefficient depends on how the relaxation time changes with energy, and not on its length. The second set of values has scattering in proportion to the density of states, which in doped crystals missed measurements by more, nearly always falling short, and sometimes had the wrong sign.", "The highest power factor is sought among the dopings of 10¹⁷ to 10²¹ per cm³ that give the coefficient the carriers' own sign, and leave the Fermi level within 0.5 eV of the gap.", "Doping only moves the Fermi level in the static crystal's bands, which is crude at 10²¹ per cm³. Phonon drag and polarons are left out, and whether the crystal can be so doped or so heated isn't calculated.", "The remaining notes are on the crystal's structure and ground state.", "With spin–orbit coupling a gap in r²SCAN+rVV10 is usually too narrow, so it needn't be nearer the real one than the gap without."], "caution": "Some of these results are doubtful; see the notes after them.", "structure": {"cell": {"a": 7.599, "b": 4.428, "c": 9.077}, "sites": [["Th", "4c", 0.2518, 0.25, 0.1213], ["Se", "4c", 0.0289, 0.25, 0.8357], ["Se", "4c", 0.1405, 0.25, 0.4298]], "relaxed_in": "r²SCAN+rVV10", "starting_structure": "a measured one from the Crystallography Open Database"}, "values": {"net_doping_per_cm3": [1e+18, 1e+19, 1e+20, 1e+21], "seebeck_coefficient_microvolt_per_K": {"300 K": [-464, -269, -98, -21], "600 K": [-546, -350, -163, -40], "900 K": [-333, -394, -207, -60]}, "seebeck_coefficient_with_scattering_by_density_of_states_microvolt_per_K": {"300 K": [-427, -233, -72, -4], "600 K": [-506, -310, -125, -6], "900 K": [-355, -350, -162, -12]}, "seebeck_coefficient_by_axis_microvolt_per_K": {"a": {"300 K": [-465, -269, -98, -23], "600 K": [-546, -350, -162, -43], "900 K": [-353, -394, -206, -59]}, "b": {"300 K": [-472, -277, -104, -24], "600 K": [-557, -360, -172, -50], "900 K": [-288, -405, -220, -77]}, "c": {"300 K": [-459, -263, -94, -15], "600 K": [-540, -344, -157, -28], "900 K": [-349, -386, -199, -42]}}, "conductivity_over_relaxation_time_1e18_per_ohm_m_s": {"300 K": [0.037, 0.37, 3.7, 29], "600 K": [0.037, 0.37, 3.6, 28], "900 K": [0.055, 0.36, 3.5, 27]}, "conductivity_over_relaxation_time_by_axis_1e18_per_ohm_m_s": {"a": {"300 K": [0.039, 0.39, 4.0, 31], "600 K": [0.039, 0.39, 3.8, 30], "900 K": [0.057, 0.38, 3.7, 28]}, "b": {"300 K": [0.026, 0.26, 2.8, 28], "600 K": [0.028, 0.28, 2.9, 27], "900 K": [0.046, 0.29, 2.9, 26]}, "c": {"300 K": [0.046, 0.46, 4.4, 30], "600 K": [0.044, 0.44, 4.2, 28], "900 K": [0.062, 0.41, 3.9, 26]}}, "undoped_seebeck_coefficient_microvolt_per_K": {"600 K": 69, "900 K": 47}, "undoped_seebeck_coefficient_with_scattering_by_density_of_states_microvolt_per_K": {"600 K": 88, "900 K": -62}, "undoped_seebeck_coefficient_by_axis_microvolt_per_K": {"a": {"600 K": -20, "900 K": 14}, "b": {"600 K": 189, "900 K": 130}, "c": {"600 K": 50, "900 K": 8}}, "undoped_conductivity_over_relaxation_time_1e18_per_ohm_m_s": {"600 K": 0.0017, "900 K": 0.042}, "undoped_conductivity_over_relaxation_time_by_axis_1e18_per_ohm_m_s": {"a": {"600 K": 0.0016, "900 K": 0.042}, "b": {"600 K": 0.0015, "900 K": 0.039}, "c": {"600 K": 0.0019, "900 K": 0.046}}, "undoped_carriers_of_each_sign_per_cm3": {"600 K": 2.1e+16, "900 K": 5.8e+17}, "fermi_level_above_the_conduction_band_bottom_eV": {"300 K": [-0.07, -0.01, 0.09, 0.44], "600 K": [-0.2, -0.08, 0.07, 0.43], "900 K": [-0.33, -0.17, 0.04, 0.41]}, "conductivity_mass_in_electron_masses": {"300 K": [0.76, 0.76, 0.75, 0.96], "600 K": [0.77, 0.77, 0.77, 0.99], "900 K": [0.79, 0.79, 0.81, 1.1]}, "seebeck_mass_in_electron_masses": {"300 K": [0.8, 0.79, 0.76, 0.69], "600 K": [0.76, 0.76, 0.74, 0.67], "900 K": [0.74, 0.74, 0.73, 0.67]}, "highest_power_factor_over_relaxation_time_1e10_W_per_m_K2_s": {"300 K": 3.8, "600 K": 9.7, "900 K": 16}, "doping_at_that_power_factor_per_cm3": {"300 K": 5e+19, "600 K": 1e+20, "900 K": 2e+20}, "seebeck_coefficient_at_that_power_factor_microvolt_per_K": {"300 K": -137, "600 K": -144, "900 K": -152}, "gap_of_these_bands_eV": 0.79}, "ground_state": {"method": "r²SCAN+rVV10", "program": "dft", "energy_above_hull_meV_per_atom": 0, "magnetic_order": "none"}, "notes_on_the_results": {"notes": ["The undoped crystal's own electrons and holes change the coefficient by 10 μV/K or more up to 10¹⁸ per cm³ at 900 K, and the second set's often at heavier doping and lower temperature too. Those values hang on the gap, and on giving electrons and holes the same relaxation time. r²SCAN usually makes a gap too narrow. HSE06 gives these bands a gap of 1.03 eV.", "The bands have a gap of 0.79 eV, against a gap of 0.95 eV without spin–orbit coupling. r²SCAN puts empty f bands too low and filled ones too high, so these results would be unreliable if the narrow f bands of Th lay near a band edge, which this calculation doesn't tell.", "Within 0.3 eV of their bottom, the conduction bands have minima at Γ (one valley).", "The sums count the calculated bands' states within 1.2 eV of the band edges, with BoltzTraP2's limit on the Fermi function's argument (fd._FD_XMAX) set to 60. For the second set, our script finds the mean squared velocity at each energy in bins of 0.005 meV, on up to eight randomly shifted k-meshes.", "BoltzTraP2 interpolated the bands from 738 k-points that symmetry leaves distinct, and misses further points near the edges by about 1 meV. The crystal's lattice planes lie up to 9.1 Å apart, so each k-point near a band edge was put on a line of 16 across the zone, at right angles to those planes. As a check, the sums were repeated with lines of half as many, and with a Fourier series that is smoother from one line to the next, each time with other random shifts. That changes the given tables of Seebeck coefficients and conductivities by 2% or less, with a coefficient's size taken as at least 86 μV/K and at most 500.", "The undoped values hang on the gap, and the coefficient above all on the assumption that electrons and holes have the same relaxation time. At 900 K the two sets disagree even in its sign, so the bands alone don't settle it. At 600 K they hold only for a perfect crystal, since a real one's defects can outnumber so few carriers. At 300 K so few carriers cross the gap that they aren't given.", "The remaining notes are on the crystal's structure and ground state.", "At its size, the gap in r²SCAN+rVV10 is typically 20 to 40% too narrow, by our tests, and can be under half the real one."]}, "run_times": {"this_property": ["r²SCAN single point, 2 runs (12 atoms): 11 s (45 k-points) and 20 s (120 k-points) on 4 vCPUs (AMD EPYC).", "r²SCAN single point with band energies (12 atoms, 72 k-points, bands at 102 k-points): 14 s on 16 vCPUs (AMD EPYC).", "r²SCAN single point with band energies (12 atoms, 72 k-points, bands at 4 k-points): 16 s on 4 vCPUs (AMD EPYC).", "r²SCAN+SOC single point with band energies, 3 runs (12 atoms, 60 k-points): from 33 s (bands at 78 k-points) to 51 s (bands at 60 k-points) on 16 vCPUs, summing to 2.1 min.", "r²SCAN+SOC single point with band energies, 3 runs (12 atoms, 60 k-points, bands at 198 k-points): 2.0 to 3.6 min each on 16 vCPUs (Intel Xeon), summing to 9.2 min.", "BoltzTraP2, band interpolation and Boltzmann transport, 3 runs (12 atoms, 8 bands): from 8 s to 14 s (both of those: 738 irreducible k-points) on 4 vCPUs, summing to 33 s.", "BoltzTraP2, band interpolation and search for valleys (12 atoms, 8 bands, 150 irreducible k-points): 2 s on 4 vCPUs (AMD EPYC).", "Together these used 3.2 vCPU-hours."]}}